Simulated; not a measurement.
{"formula": "Co2Zn", "space_group": "P-3m1", "property": "band gap", "method": {"name": "HSE06, without phonons or spin–orbit coupling", "program": "dft", "known_error": "In our tests HSE06 closed several narrow gaps, of up to 0.3 eV, and an optical one of 0.75 eV. A zero can also be false where the real crystal has a lower symmetry."}, "notes": ["The remaining notes are on the crystal's structure and ground state.", "r²SCAN puts the magnetic metals Cr, Fe and Co too low in energy beside many of their compounds, so one that has been made can seem unstable, most of all where that element is among its competing phases.", "r²SCAN can give a metal moments that are too large, or that the real one lacks, and can choose the wrong order."], "caution": "The crystal's structure or ground state is in some doubt; see the notes after the results.", "values": {"band_gap_eV": 0.0}, "structure": {"cell": {"a": 2.541, "c": 6.188}, "sites": [["Co", "2d", "1/3", "2/3", 0.3444], ["Zn", "1a", 0, 0, 0]], "relaxed_in": "r²SCAN", "starting_structure": "a calculated one from the Materials Project"}, "ground_state": {"method": "r²SCAN", "program": "dft", "energy_above_hull_meV_per_atom": 68, "band_gap_eV": 0.0, "magnetic_order": "antiferromagnetic"}, "notes_on_the_results": {"notes": ["The remaining notes are on the crystal's structure and ground state.", "Another structure of this formula, one from Alexandria in space group I4/mmm, lies 17 meV per atom below the crystal."]}, "run_times": {"this_property": ["HSE06 single point with band energies (6 atoms, 324 k-points, bands at 11 k-points, spin-polarised): 89 s on 16 vCPUs (Intel Xeon).", "HSE06 single point (6 atoms, 324 k-points, spin-polarised): 25 s on 16 vCPUs (Intel Xeon).", "Together these used 30 vCPU-minutes."]}}